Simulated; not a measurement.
{"formula": "Sr4Bi2O", "space_group": "I4mm", "property": "Pockels effect", "method": {"name": "r²SCAN perturbation theory for χ⁽²⁾, the Raman tensors and the Born charges, and r²SCAN+rVV10 finite displacements for the vibrations at Γ, in a clamped cell at 0 K and at low optical frequency", "program": "The DFT code, with our own scripts for combining those by Veithen, Gonze and Ghosez's formula", "known_error": "In our tests on three crystals whose gaps in r²SCAN are under 1.5 eV, CdSe's r was 0.9 times the measured one, GaAs's 1.4 times, and CuCl's had the wrong sign."}, "notes": ["r is in Voigt's notation, with x, y and z along a, b and c. Symmetry gives the entries that aren't listed, and all change sign in the inverted crystal.", "Each largest value is over all polarisations of the light and directions of the field. The field's sense, which isn't given, is the one that makes r positive, and its parts' signs follow that.", "A field E changes the refractive index n by −n³rE/2.", "If spin–orbit coupling, which this response leaves out, makes the real gap narrower than r²SCAN's is without it, the electrons' response is probably larger.", "Where a cation has a lone pair, as Pb, Bi and Sn can, r²SCAN can greatly overstate the polar distortion, as it did in PbTiO₃ and Sn₂P₂S₆.", "The tests that give the known error had no compound of Bi.", "The remaining notes are on the crystal's structure and ground state.", "Without spin–orbit coupling, the gap in r²SCAN+rVV10 of a compound of Pb, Bi or Po can be far wider than the real one, as it is in PbTe and Bi₂Te₃.", "With spin–orbit coupling a gap in r²SCAN+rVV10 is usually too narrow, so it needn't be nearer the real one than the gap without."], "structure": {"cell": {"a": 4.995, "c": 17.521}, "sites": [["Sr", "2a", 0, 0, 0], ["Sr", "2a", 0, 0, 0.3353], ["Sr", "4b", 0, 0.5, 0.1631], ["Bi", "2a", 0, 0, 0.5253], ["Bi", "2a", 0, 0, 0.8028], ["O", "2a", 0, 0, 0.1549]], "relaxed_in": "r²SCAN+rVV10", "starting_structure": "a calculated one from the Materials Project"}, "values": {"largest_r_pm_per_V": 3.17, "largest_n3r_pm_per_V": 76.0, "largest_n3r_over_the_permittivity_along_the_field_pm_per_V": 2.39, "of_the_largest_r": {"light_polarised": "at θ = 90° from z, at any φ", "field": "along c", "electrons_part_pm_per_V": 0.51, "ions_part_pm_per_V": 2.66, "clamped_permittivity_along_the_field": 32.0, "vibrations_that_give_most": [{"frequency_cm-1": 58, "part_pm_per_V": 3.28, "kinetic_energy": "62% on Sr and 28% on O"}, {"frequency_cm-1": 104, "part_pm_per_V": -0.56, "kinetic_energy": "64% on Sr and 34% on Bi"}]}, "of_the_largest_n3r_over_the_permittivity": {"light_polarised": "at θ = 80° from z, at any φ", "field": "at θ = 32° from z and at the light's φ", "refractive_index": 2.879, "r_pm_per_V": 2.82, "electrons_part_pm_per_V": 0.51, "ions_part_pm_per_V": 2.31, "clamped_permittivity_along_the_field": 28.2, "vibrations_that_give_most": [{"frequency_cm-1": 58, "part_pm_per_V": 2.73, "kinetic_energy": "62% on Sr and 28% on O"}, {"frequency_cm-1": 104, "part_pm_per_V": -0.47, "kinetic_energy": "64% on Sr and 34% on Bi"}]}, "r_pm_per_V": {"r13": 3.17, "r51": 1.21, "r33": -0.69}, "electrons_parts_pm_per_V": {"r13": 0.51, "r51": 0.56, "r33": -0.41}, "ions_parts_pm_per_V": {"r13": 2.66, "r51": 0.65, "r33": -0.29}, "refractive_indices_for_light_polarised": {"across c": 2.882, "along c": 2.773}}, "ground_state": {"method": "r²SCAN+rVV10", "program": "dft", "energy_above_hull_meV_per_atom": 0, "magnetic_order": "none"}, "notes_on_the_results": {"notes": ["The electrons' response keeps r²SCAN's own gap, which is about 1.3 eV on its k-mesh, though a mesh can miss the band edges. The cell is clamped, as above its acoustic resonances, so the part that a piezoelectric strain adds is left out.", "An assumed error of 0.06 eV/Å² in the force constants could change the largest r by about 0.42 pm/V.", "The product n³r is largest for about the same light and field as r.", "An assumed error of 0.06 eV/Å² in the force constants could change the r in the largest n³r over the permittivity by about 0.35 pm/V."]}, "run_times": {"this_property": ["r²SCAN DFPT Raman tensors and χ⁽²⁾ with their ground state (7 atoms, 5×5×5 k-mesh, 14×14×14 k-mesh for the density and further k-points of its own for the field's response): 7.2 min on 16 vCPUs (AMD EPYC).", "r²SCAN+rVV10 finite-difference Γ-point phonons with their ground state, 2 runs (7 atoms): 40 s (100 k-points) and 2.0 min (392 k-points) on 16 vCPUs (AMD EPYC).", "r²SCAN DFPT permittivity and Born charges with their ground state (7 atoms, 100 k-points, further k-points of its own for the field's response): 29 s on 16 vCPUs (AMD EPYC).", "Together these used 2.8 vCPU-hours."]}}